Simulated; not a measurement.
{"formula": "Y3ScZn4", "space_group": "R-3m", "property": "plasma frequency and Fermi velocity", "method": {"name": "r²SCAN", "program": "The DFT code and BoltzTraP2 26.3.1", "known_error": "In our tests on 28 metals, its plasma frequencies missed the measured ones by 13% in the median and were mostly too high, most of all in the magnets Fe and FeSn, at 1.7 and 2.6 times the measured."}, "notes": ["BoltzTraP2 interpolated the bands from 2480 irreducible k-points. The sums over the Fermi surface are at 300 K, without spin–orbit coupling. The plasma frequency is Drude's, unscreened. All electrons are taken to have one mean free path λ, which isn't calculated. Correlations that make electrons heavier are left out."], "values": {"plasma_frequency_eV": 3.89, "rms_fermi_velocity_1e5_m_per_s": 3.77, "resistivity_times_mean_free_path_1e-16_ohm_m2": 13.1, "lowest_plasma_frequency_eV": 3.81, "highest_plasma_frequency_eV": 4.03, "resistivity_times_mean_free_path_along_best_axis_1e-16_ohm_m2": 12.3, "resistivity_times_mean_free_path_along_worst_axis_1e-16_ohm_m2": 13.6}, "structure": {"cell": {"a": 4.961, "c": 24.379}, "sites": [["Y", "3a", 0, 0, 0], ["Y", "6c", 0, 0, 0.2474], ["Sc", "3b", 0, 0, 0.5], ["Zn", "6c", 0, 0, 0.1262], ["Zn", "6c", 0, 0, 0.3775]], "relaxed_in": "r²SCAN", "starting_structure": "a calculated one from the Alexandria database"}, "ground_state": {"method": "r²SCAN", "program": "dft", "energy_above_hull_meV_per_atom": 15, "magnetic_order": "none"}, "notes_on_the_results": {"notes": ["The plasma frequency is 3.81 eV in the ab plane and 4.03 along c, with a root mean square of 3.89. On their own k-mesh, these sums have 0.88 states per eV and atom at the Fermi level.", "The resistivity times λ is 13.6 × 10⁻¹⁶ Ω m² in the ab plane and 12.3 along c, with a harmonic mean of 13.1."]}, "run_times": {"this_property": ["r²SCAN single point with band energies, 2 runs (8 atoms, 256 k-points): 14 s (bands at 58 k-points) and 19 s (bands at 132 k-points) on 4 vCPUs (AMD EPYC).", "r²SCAN single point with band energies, 7 runs (8 atoms, 256 k-points): from 10 s (bands at 396 k-points) to 42 s (bands at 2,480 k-points) on 16 vCPUs (AMD EPYC), summing to 1.8 min.", "BoltzTraP2, band interpolation and Boltzmann transport, 5 runs (8 atoms, 7 bands): from 4 s (58 irreducible k-points) to 49 s (2,480 irreducible k-points) on 4 vCPUs (Intel Xeon), summing to 69 s.", "Together these used 36 vCPU-minutes."]}}